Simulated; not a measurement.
{"formula": "Eu2H3Cl", "space_group": "P-3m1", "property": "Bader charges", "method": {"name": "r²SCAN, with Bader's analysis of the density", "program": "our DFT code", "known_error": "In our tests on over 100 crystals, our DFT code's and VASP's mean charges of an element differed by 0.01 e in the median, and by about 0.3 e at most, in perchlorates, where our DFT code's match a calculation with all the electrons."}, "notes": ["A Bader charge is not an oxidation state: in a salt it's usually smaller, and in an alloy it also counts how the atoms share the space.", "Our own script averages the atoms' charges, and gives any maximum of the density on a bond between two like atoms of a non-metal or metalloid to those atoms.", "The remaining notes are on the crystal's structure and ground state.", "r²SCAN can make the volume of a compound of divalent Eu 5% too small.", "r²SCAN puts europium's filled 4f states too high, so the real gap may be much wider than r²SCAN's.", "r²SCAN can choose the wrong magnetic order, or give one to a crystal that really has none."], "caution": "The crystal's structure or ground state is in some doubt; see the notes after the results.", "structure": {"cell": {"a": 4.021, "c": 6.755}, "sites": [["Eu", "2d", "1/3", "2/3", 0.2007], ["H", "1a", 0, 0, 0], ["H", "2d", "1/3", "2/3", 0.8457], ["Cl", "1b", 0, 0, 0.5]], "relaxed_in": "r²SCAN", "starting_structure": "a calculated one from the Materials Project"}, "values": {"mean_charges_e": {"Eu": 1.45, "H": -0.68, "Cl": -0.85}, "mean_basin_volumes_Å3": {"Eu": 19.3, "H": 9.3, "Cl": 28.1}}, "ground_state": {"method": "r²SCAN", "program": "our DFT code", "energy_above_hull_meV_per_atom": 10, "magnetic_order": "ferromagnetic", "kind_of_order_is_decided_in_this_method": false}, "notes_on_the_results": {"notes": ["The remaining notes are on the crystal's structure and ground state.", "The magnetic order is undecided, since the lowest states are too close to rank with confidence.", "The gap depends on the order: in r²SCAN and on the same k-points, another state, with opposed spins and no net moment, has a gap that is 0.19 eV wider."]}, "run_times": {"this_property": ["Our DFT code, r²SCAN single point with Bader charges (6 atoms, 450 k-points, spin-polarised): 30 s on 4 vCPUs (AMD EPYC)."]}}